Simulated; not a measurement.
{"step": "O–H → H on another O, sought towards the channel's middle, in a cell of charge +1", "site": "one of the stack's own O atoms", "place": "1.2 Å into the amorphous Al₂O₃ from interface 1, bixbyite In₂O₃(001) under amorphous Al₂O₃", "stack": "amorphous Al₂O₃ on bixbyite In₂O₃(001)", "series": ["a proton's hop in amorphous Al₂O₃, towards the channel's middle, in a stack of amorphous Al₂O₃ on bixbyite In₂O₃(001), by its depth at interface 1, bixbyite In₂O₃(001) under amorphous Al₂O₃"], "model": "The clean cell has 230 atoms and is 10.2 × 10.2 Å in the plane. It repeats 15 Å of bixbyite In₂O₃ and 12 Å of amorphous Al₂O₃, with no vacuum. The periodic stack has 15 Å of bixbyite In₂O₃(001), at its own lattice, and 12 Å of amorphous Al₂O₃, with two abrupt interfaces and no hydrogen. The glass was melted and quenched between the crystal's faces, with springs to keep the crystal whole, on the learned potential NEP89, and then annealed on the learned potential PET-MAD, while a restraint kept the layers from polarising along the normal. This one was chosen from 8 that r²SCAN relaxed, by their energies, gaps, built-in fields and odd coordinations. r²SCAN aged it by keeping whichever of 140 local disturbances lowered it, and relaxed its atoms and its period. It is one model of many possible local structures. The disorder of so small a cell leaves a built-in field of about 0.5 V/nm in the film, in HSE06, which shifts its levels with depth.", "method": "Plane-wave PAW DFT in our DFT code, with waves that fade out about a cutoff of 510 eV and end at 561, the one k-point (¼, ¼, ¼) and 0.01 eV of Gaussian smearing. A model of springs sketched routes for this step, with its possible partners and the sides from which they meet. A learned potential followed those, and proposed 2 routes. The meta-GGA r²SCAN took a single point at each one's top, and relaxed the ends of each, with all atoms free in a fixed lattice. It ran a climbing-image nudged elastic band of five inner images on 1 of them. The screened hybrid HSE06 then relaxed that route's ends and band again. The values in the double range-separated hybrid HISS are single points on HSE06's structures. A charge's periodic images are removed by this study's own solution of Komsa and Pasquarello's model for layered dielectrics. A band edge is the bulk's in the same functional, lined up by the potential in its layer. Every functional's start, top and end were solved with a search for lower electronic states. This is one step at one site of one model, and another mechanism can be lower. The energies have no vibrations, tunnelling or temperature.", "known_errors": "Against 10 measured activation energies of H₂'s reaction with dangling bonds and of the H's loss, with zero-point terms, HSE06 was 0.35 eV off on average (16% of their size). That missed our marks, but beat predicting no change between like cases. The others' mean misses were: HISS 0.36 eV (17%), r²SCAN 0.39 eV (18%). At the Si and Ge of a channel, its barriers counted from H₂ in the gas were on average 0.33 eV too low (21%), and its energies to free an H atom 0.48 eV too high (18%). Some of the measured barriers count from H₂ dissolved in the oxide, which could move that first error by 0.1 eV (6%) either way. Those are all in Si, SiGe, SiC or SiO₂, and no other material's, passivant's or step's energy was checked. In 162 cases drawn at random, a wider search from another seed found a top over 0.1 eV lower in r²SCAN for 11, by up to 1.05 eV (65% of its barrier). In 124 cases, VASP's r²SCAN barrier on the same structures differed by 0.01 eV on average (0.9%).", "notes": ["In r²SCAN another route's end, with the products placed otherwise, lies 0.34 eV under this one's, so the barrier from there is that much higher."], "conventions": "The reaction energy is the end's less the start's. Each is this route's own local minimum, with the reactants or the products side by side, and their lowest form can lie well under it. Atoms keep their numbers in the clean stack, but for added ones and the site's own H, which follow those, and z runs across the layers. Each near atom is given in one periodic image, so a bond may cross the cell's edge. An IAO charge is an atom's charge in our DFT code's intrinsic atomic orbitals. This thin cell's gap is wider than the bulk's, so it can hold a carrier on atoms that it would leave in a thick layer.", "bonds_in_HSE06": {"broken": ["Al151–O227", "O193–H231"], "formed": ["Al151–O193", "O190–H231"]}, "barrier_eV": {"HSE06": 1.2, "HISS": 1.3, "r²SCAN": 1.17}, "reverse_barrier_eV": {"HSE06": 0.13, "HISS": 0.18, "r²SCAN": 0.11}, "reaction_energy_eV": {"HSE06": 1.07, "HISS": 1.12, "r²SCAN": 1.06}, "agreement_of_the_functionals": {"spread_of_the_barrier": "0.13 eV, or 11% of HSE06's barrier", "all_give_the_reaction_energy_one_sign": true}, "paths": {"HSE06": {"distance_along_it_angstrom": [0.0, 0.4, 0.79, 1.19, 1.59, 1.95, 2.29], "uncorrected_energy_eV": [0.0, 0.04, 0.34, 1.02, 1.2, 1.12, 1.07], "lengths_angstrom": {"Al151–O193": [2.82, 2.72, 2.5, 2.34, 2.03, 1.83, 1.77], "Al151–O227": [1.81, 1.82, 1.84, 1.91, 2.17, 2.54, 2.78], "O190–H231": [1.83, 1.74, 1.47, 1.1, 1.0, 0.98, 0.98], "O193–H231": [0.96, 0.97, 1.02, 1.37, 1.68, 1.9, 2.08]}}, "r²SCAN": {"distance_along_it_angstrom": [0.0, 0.39, 0.78, 1.15, 1.57, 1.93, 2.24], "uncorrected_energy_eV": [0.0, 0.04, 0.31, 0.95, 1.17, 1.1, 1.05], "lengths_angstrom": {"Al151–O193": [2.82, 2.72, 2.5, 2.33, 2.02, 1.84, 1.78], "Al151–O227": [1.81, 1.82, 1.84, 1.91, 2.17, 2.51, 2.75], "O190–H231": [1.84, 1.76, 1.5, 1.14, 1.01, 0.99, 0.98], "O193–H231": [0.97, 0.97, 1.01, 1.33, 1.68, 1.91, 2.07]}}}, "hydrogen's_vibrations_in_r²SCAN": {"moving_atoms_with_all_others_held": ["H231"], "harmonic_modes_per_cm": {"start": [631, 880, 3530], "top": [715, 1153, 2895], "end": [901, 1075, 3321]}, "note": "The top's unstable mode needs atoms that are held here, so it isn't among these, and the top's zero-point term keeps a mode too many.", "zero_point_energy_to_add_eV": {"barrier": {"H": -0.017, "D": -0.012}, "reverse_barrier": {"H": -0.033, "D": -0.023}, "reaction_energy": {"H": 0.016, "D": 0.011}}}, "rates": {"about": "Estimates as (kT/h) exp(−barrier/kT), with any zero-point term above, and with no entropy or tunnelling. They are for atoms that already lie as at that end, so the supply of a reactant isn't in them. A barrier under 0.15 eV has none, nor has a path with no top between its ends, or an end that is held or that lies over a dip. The isotope ratio is from the harmonic partition functions of the modes above. An error of 0.1 eV is a factor of 18 at 125 °C, and of 6 at 400 °C.", "forward at 125 °C": {"log10_per_second": {"HSE06": -2.1, "HISS": -3.3, "r²SCAN": -1.7}, "spread_in_decades": 1.6, "rate_over_that_with_D_for_every_moving_H": 1.2}, "forward at 400 °C": {"log10_per_second": {"HSE06": 4.3, "HISS": 3.5, "r²SCAN": 4.5}, "spread_in_decades": 1.0, "rate_over_that_with_D_for_every_moving_H": 1.1}}, "electrons_in_HSE06": {"gap of bixbyite In₂O₃, eV": 2.6, "start": {"iao_charges": {"H231": 0.38, "O190": -0.91, "O193": -0.79}}, "top": {"iao_charges": {"H231": 0.4, "O190": -0.77, "O193": -0.91}}, "end": {"iao_charges": {"H231": 0.4, "O190": -0.75, "O193": -0.93}}}, "ends_in_HSE06": {"start": [{"atom": "H231", "bonds_angstrom": {"O193": 0.964}}, {"atom": "O190", "bonds_angstrom": {"Al151": 1.742, "Al130": 1.761, "In45": 2.26}, "bond_angles_degrees": [101.3, 116.9, 140.0]}, {"atom": "O193", "bonds_angstrom": {"H231": 0.964, "Al147": 1.778, "In48": 2.33}, "bond_angles_degrees": [106.9, 117.5, 128.1]}], "end": [{"atom": "H231", "bonds_angstrom": {"O190": 0.979}}, {"atom": "O190", "bonds_angstrom": {"H231": 0.979, "Al151": 1.832, "Al130": 1.851, "In45": 2.457}, "bond_angles_degrees": [79.6, 93.1, 100.1, 101.3, 124.7, 134.9]}, {"atom": "O193", "bonds_angstrom": {"Al147": 1.769, "Al151": 1.773, "In48": 2.413}, "bond_angles_degrees": [85.5, 100.9, 169.8]}]}, "near_atoms_in_HSE06_angstrom": {"start": {"H231": [-0.72, -0.2, 0.3], "O190": [0.83, -0.55, -0.61], "O193": [-1.63, -0.5, 0.25], "Al151": [0.59, -2.2, -0.11], "Al130": [2.35, 0.21, -0.14], "In45": [0.03, 0.93, -2.11], "O188": [-0.29, 2.25, 1.2], "O118": [1.78, 1.75, -0.86], "O115": [0.75, -2.17, 1.62], "O194": [-1.07, 2.44, -1.11], "O176": [2.39, 0.22, 1.62], "Al147": [-3.09, 0.34, 0.82], "Al138": [-0.76, 1.38, 2.66], "Al127": [1.11, 2.92, 0.34], "O172": [-0.65, -3.01, -1.02], "In48": [-2.26, -1.78, -1.59], "O227": [2.01, -3.0, -0.9], "O104": [1.56, -0.06, -3.25], "O178": [-2.49, 0.99, 2.52], "O113": [3.73, -0.74, -0.74], "O114": [-3.87, -0.44, -0.83], "In41": [2.85, -1.71, -2.52], "O120": [-4.28, -0.76, 1.62]}, "top, those over 0.1 Å from the start": {"H231": [0.0, 0.0, 0.0], "O190": [0.78, -0.42, -0.47], "O193": [-1.48, -0.75, 0.28], "Al151": [0.1, -2.01, 0.08], "Al130": [2.43, 0.27, -0.11], "In45": [0.03, 1.05, -2.24], "Al147": [-2.92, 0.2, 0.8], "O172": [-0.76, -3.04, -1.03], "O227": [1.86, -2.86, -0.87]}, "end, those over 0.1 Å from the start": {"H231": [0.22, 0.24, 0.1], "O190": [0.76, -0.41, -0.39], "O193": [-1.58, -0.75, 0.39], "Al151": [-0.19, -1.83, 0.25], "Al130": [2.47, 0.25, -0.12], "In45": [0.03, 1.04, -2.24], "O188": [-0.25, 2.15, 1.16], "O115": [0.68, -2.15, 1.7], "Al147": [-3.0, 0.23, 0.83], "O172": [-0.73, -2.93, -0.98], "In48": [-2.34, -1.75, -1.67], "O227": [2.03, -2.94, -1.0]}}, "run_times": ["r²SCAN relaxation in our DFT code (230 atoms): 73 s on 16 vCPUs (AMD EPYC).", "r²SCAN single point with a search for lower states in our DFT code, 4 runs (230 to 231 atoms): 100 to 220 s each on 16 vCPUs (AMD EPYC, Intel Xeon).", "sketches of the reaction's routes from a model of springs: 6 s on 2 vCPUs (AMD EPYC).", "searches for saddles and their ends with a learned potential, and not DFT (231 atoms): 14 s on one shared H100.", "r²SCAN single point in our DFT code, 2 runs (231 atoms): 45 to 53 s each on 16 vCPUs (AMD EPYC).", "r²SCAN relaxation of a reaction's end in our DFT code, 4 runs (231 atoms): 69 to 94 s each on 16 vCPUs (AMD EPYC).", "r²SCAN elastic band in our DFT code (231 atoms): 471 s on 16 vCPUs (AMD EPYC).", "HSE06 relaxation in our DFT code (230 atoms): 186 s on 16 vCPUs (AMD EPYC).", "HSE06 single point with a search for lower states in our DFT code (230 atoms): 371 s on 32 vCPUs (AMD EPYC).", "HSE06 relaxation of a reaction's end in our DFT code, 2 runs (231 atoms): 11 to 14 s each on one H200.", "HSE06 elastic band in our DFT code (231 atoms): 60 s on one H200.", "HSE06 single point with a search for lower states in our DFT code, 2 runs (231 atoms): 32 to 37 s each on one H200.", "HSE06 single point with a search for lower states in our DFT code (231 atoms): 30 s on one H100.", "HISS single point with a search for lower states in our DFT code, 2 runs (231 atoms): 58 to 65 s each on one H200.", "HISS single point with a search for lower states in our DFT code (230 atoms): 462 s on 32 vCPUs (AMD EPYC).", "HISS single point with a search for lower states in our DFT code (231 atoms): 48 s on one H100.", "r²SCAN displacements of hydrogen in our DFT code, 3 runs (231 atoms): 159 to 195 s each on 16 vCPUs (AMD EPYC)."]}